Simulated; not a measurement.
{"material": "amorphous Si₂Ta₂O₉ on monolayer MoS₂", "family": "amorphous insulators on monolayer channels", "design": {"channel": "MoS2", "host": "Si", "guest": "Ta", "share": 0.5, "nitrogen": 0}, "what": "one cell of amorphous Si₂Ta₂O₉", "formula": "Ta16O72Si16", "method": "Quenched from the melt with the learned potential PET-MAD, which also gave the vibrations, and relaxed with its cell in r²SCAN (our DFT code). The gap with vibrations is from one snapshot, so its difference from the gap at rest is noisy. A gap is at Γ. It passes over one filled level for every 20 anions, and up to as many empty ones that are spread over fewer than ten atoms. The optical permittivity is from r²SCAN in VASP.", "check_against_measurements": {"summary": "This method failed its check, against 20 barriers for holes by photoemission on MoS₂ and WS₂ of one or more layers. A change of insulator was 1.31 eV off (root mean square), where 0.5 was allowed and predicting no change gives 1.28. The values were 1.0 eV off, and the worst, one each of TiO₂ and ZnO, 2.5 eV. Three changes of channel on silica were 0.95 eV off, against 0.57. Six conduction edges by internal photoemission were from 0.4 eV too low to 1.4 eV too high. These figures are from before hydrogen was tethered to the anions in the melt. The channel's gap, which the barrier for electrons subtracts, is unchecked, as are the density, the permittivity and the bonds.", "properties": {}}, "caveats": ["By our own rule, a cell is partly crystallised if its cations' strongest Bragg peak is over half a perfect crystal's. Glassy ones have 0.15 to 0.4 of it, and some lie between.", "The hybrid's gaps of these glasses can miss those of real films by about 2 eV either way. Silica's is 9.9 eV against a measured 8.9 (Afanas'ev and Stesmans, 2000)."], "quench_ps": 13.8, "partly_crystallised": false, "density_g_cm3": 4.342, "optical_permittivity_zz": 2.848, "gap_ev": {"r2scan": 4.243, "hse06": 5.34, "dielectric_dependent_pbe0": 7.083, "dielectric_dependent_pbe0_with_vibrations": 6.873}, "cations": {"Si": {"anions_around": 4.0, "median_bond_angstrom": 1.62}, "Ta": {"anions_around": 5.125, "median_bond_angstrom": 1.929}}, "largest_force_left_ev_angstrom": 0.023, "structure_from_learned_potential": {"lattice_angstrom": [[11.933, 0.0, 0.0], [0.0, 11.933, 0.0], [0.0, 0.0, 11.933]], "sites_fractional": [["O", 0.1215, 0.2625, 0.2963], ["O", 0.5314, 0.4123, 0.7962], ["Ta", 0.7066, 0.8807, 0.972], ["O", 0.9096, 0.6647, 0.9908], ["Si", 0.4741, 0.4624, 0.6807], ["O", 0.0244, 0.398, 0.7567], ["O", 0.1575, 0.4259, 0.5679], ["O", 0.4924, 0.9369, 0.7213], ["O", 0.2255, 0.4672, 0.1961], ["O", 0.78, 0.2296, 0.8691], ["O", 0.8633, 0.8789, 0.0061], ["O", 0.788, 0.4769, 0.8029], ["Ta", 0.8756, 0.3509, 0.7945], ["O", 0.7274, 0.5384, 0.0159], ["O", 0.0002, 0.9798, 0.5823], ["Ta", 0.4152, 0.8777, 0.8443], ["Si", 0.277, 0.3699, 0.5353], ["O", 0.3073, 0.2708, 0.1168], ["Ta", 0.2668, 0.3142, 0.2675], ["O", 0.0276, 0.7702, 0.6382], ["Ta", 0.6725, 0.7535, 0.2349], ["O", 0.64, 0.9818, 0.0786], ["Si", 0.821, 0.0952, 0.868], ["Si", 0.6718, 0.126, 0.5326], ["O", 0.7329, 0.4674, 0.4326], ["Ta", 0.4863, 0.9685, 0.1328], ["O", 0.177, 0.0642, 0.4696], ["O", 0.3522, 0.461, 0.9048], ["O", 0.2472, 0.7246, 0.2089], ["O", 0.5444, 0.8402, 0.2282], ["O", 0.2083, 0.0927, 0.7038], ["O", 0.0997, 0.845, 0.1008], ["O", 0.2687, 0.2372, 0.5457], ["Si", 0.2885, 0.1025, 0.811], ["O", 0.6003, 0.0585, 0.4403], ["O", 0.331, 0.9041, 0.1278], ["Ta", 0.8403, 0.2547, 0.0444], ["Si", 0.3611, 0.2024, 0.0119], ["O", 0.9355, 0.4035, 0.3795], ["O", 0.5301, 0.4593, 0.0338], ["O", 0.9272, 0.1601, 0.4338], ["Si", 0.0362, 0.8574, 0.5349], ["Si", 0.9335, 0.6727, 0.6516], ["O", 0.4113, 0.0657, 0.5617], ["Si", 0.2214, 0.9504, 0.4097], ["O", 0.9494, 0.8198, 0.4357], ["O", 0.8965, 0.6619, 0.7781], ["Si", 0.2146, 0.8578, 0.1783], ["O", 0.727, 0.773, 0.3872], ["O", 0.8678, 0.1041, 0.9986], ["O", 0.0371, 0.6328, 0.1544], ["O", 0.3624, 0.4006, 0.635], ["Ta", 0.6027, 0.3684, 0.4411], ["Ta", 0.2959, 0.5887, 0.8335], ["O", 0.904, 0.2325, 0.191], ["O", 0.165, 0.8543, 0.4894], ["O", 0.5558, 0.4551, 0.572], ["O", 0.7265, 0.0006, 0.8595], ["O", 0.6902, 0.7632, 0.0787], ["Ta", 0.1845, 0.6029, 0.1328], ["O", 0.4198, 0.5806, 0.7268], ["O", 0.7842, 0.0608, 0.5654], ["O", 0.4909, 0.254, 0.4443], ["Ta", 0.6527, 0.4646, 0.1442], ["Si", 0.1803, 0.1433, 0.5793], ["O", 0.1702, 0.9291, 0.2848], ["O", 0.7016, 0.7466, 0.8687], ["O", 0.7039, 0.3128, 0.085], ["O", 0.4584, 0.2742, 0.9523], ["O", 0.8839, 0.6179, 0.3699], ["Ta", 0.9245, 0.1165, 0.6135], ["O", 0.8587, 0.2684, 0.664], ["Si", 0.0861, 0.4801, 0.6679], ["Si", 0.4837, 0.0693, 0.6731], ["O", 0.9267, 0.3518, 0.9602], ["Si", 0.8455, 0.7306, 0.4374], ["O", 0.9922, 0.5567, 0.6103], ["Si", 0.4762, 0.403, 0.9227], ["O", 0.2177, 0.6157, 0.9793], ["O", 0.4149, 0.1331, 0.7709], ["O", 0.5129, 0.8714, 0.9615], ["Ta", 0.9682, 0.2607, 0.3311], ["O", 0.0605, 0.2015, 0.5978], ["O", 0.1742, 0.5563, 0.7438], ["Ta", 0.9508, 0.7752, 0.0965], ["O", 0.8, 0.4674, 0.2214], ["O", 0.4981, 0.0631, 0.2514], ["O", 0.7023, 0.2514, 0.485], ["O", 0.8508, 0.7813, 0.2112], ["O", 0.421, 0.0854, 0.0408], ["O", 0.3019, 0.3992, 0.4037], ["O", 0.6015, 0.1304, 0.6511], ["Si", 0.8345, 0.4945, 0.3498], ["O", 0.3374, 0.7443, 0.835], ["O", 0.2612, 0.1814, 0.9172], ["Ta", 0.4471, 0.0972, 0.4045], ["O", 0.3542, 0.9603, 0.3913], ["O", 0.3336, 0.1875, 0.3213], ["O", 0.5845, 0.394, 0.2819], ["O", 0.6229, 0.6069, 0.2244], ["O", 0.2951, 0.9736, 0.8616], ["O", 0.9156, 0.0828, 0.7727], ["Ta", 0.7921, 0.6206, 0.896], ["O", 0.8288, 0.6983, 0.5692]]}, "structure_after_r2scan": {"lattice_angstrom": [[12.091, 0.051, 0.102], [0.051, 12.182, -0.093], [0.102, -0.093, 11.677]], "sites_fractional": [["O", 0.126, 0.2748, 0.2918], ["O", 0.5342, 0.4139, 0.7977], ["Ta", 0.7126, 0.8777, 0.967], ["O", 0.9062, 0.6568, 0.9952], ["Si", 0.4729, 0.4599, 0.6835], ["O", 0.0147, 0.406, 0.7521], ["O", 0.1623, 0.425, 0.5754], ["O", 0.4906, 0.9318, 0.7148], ["O", 0.2322, 0.474, 0.2075], ["O", 0.7733, 0.2295, 0.8656], ["O", 0.8652, 0.8725, 0.0012], ["O", 0.7865, 0.4787, 0.7977], ["Ta", 0.8709, 0.3523, 0.7906], ["O", 0.721, 0.5396, 0.0115], ["O", 0.9937, 0.9806, 0.571], ["Ta", 0.4134, 0.8726, 0.8403], ["Si", 0.2797, 0.3664, 0.5444], ["O", 0.3199, 0.2764, 0.1201], ["Ta", 0.2726, 0.3198, 0.2718], ["O", 0.0236, 0.7787, 0.6382], ["Ta", 0.6688, 0.7534, 0.2351], ["O", 0.6383, 0.9733, 0.0765], ["Si", 0.8098, 0.0965, 0.8645], ["Si", 0.6707, 0.1253, 0.528], ["O", 0.7328, 0.4597, 0.4333], ["Ta", 0.484, 0.9623, 0.1276], ["O", 0.1775, 0.0658, 0.4761], ["O", 0.3537, 0.4615, 0.9066], ["O", 0.2441, 0.7334, 0.2198], ["O", 0.5418, 0.8385, 0.2275], ["O", 0.2139, 0.092, 0.7113], ["O", 0.0997, 0.8423, 0.1003], ["O", 0.2649, 0.2373, 0.5522], ["Si", 0.2941, 0.0973, 0.8186], ["O", 0.5971, 0.0618, 0.435], ["O", 0.3297, 0.9009, 0.121], ["Ta", 0.8336, 0.2534, 0.0422], ["Si", 0.3702, 0.2024, 0.0144], ["O", 0.9355, 0.4069, 0.373], ["O", 0.5271, 0.4588, 0.0375], ["O", 0.9382, 0.171, 0.4338], ["Si", 0.0323, 0.8587, 0.529], ["Si", 0.9391, 0.6764, 0.6505], ["O", 0.413, 0.0714, 0.5637], ["Si", 0.2201, 0.9556, 0.4093], ["O", 0.9491, 0.8129, 0.4303], ["O", 0.9022, 0.6593, 0.7797], ["Si", 0.2131, 0.8602, 0.1763], ["O", 0.727, 0.772, 0.3889], ["O", 0.8534, 0.1028, 0.9981], ["O", 0.0418, 0.6354, 0.1562], ["O", 0.365, 0.3917, 0.6453], ["Ta", 0.6014, 0.3657, 0.4409], ["Ta", 0.2972, 0.5885, 0.8383], ["O", 0.9044, 0.236, 0.1876], ["O", 0.1603, 0.8584, 0.4828], ["O", 0.5516, 0.4547, 0.5703], ["O", 0.7217, 0.9986, 0.857], ["O", 0.6917, 0.7631, 0.0767], ["Ta", 0.1896, 0.6077, 0.1459], ["O", 0.4184, 0.577, 0.7262], ["O", 0.7859, 0.065, 0.5506], ["O", 0.4921, 0.2538, 0.4413], ["Ta", 0.6504, 0.4667, 0.1441], ["Si", 0.1807, 0.1438, 0.5885], ["O", 0.1714, 0.9411, 0.2804], ["O", 0.7049, 0.7453, 0.8631], ["O", 0.7005, 0.3162, 0.0845], ["O", 0.4618, 0.2749, 0.9494], ["O", 0.8767, 0.6144, 0.3668], ["Ta", 0.923, 0.1175, 0.6069], ["O", 0.8574, 0.2671, 0.6588], ["Si", 0.0872, 0.4856, 0.6715], ["Si", 0.487, 0.0632, 0.6744], ["O", 0.9208, 0.3457, 0.9546], ["Si", 0.8447, 0.7282, 0.4353], ["O", 0.0071, 0.5678, 0.6055], ["Si", 0.4751, 0.4027, 0.9247], ["O", 0.2305, 0.621, 0.9913], ["O", 0.4201, 0.1244, 0.7785], ["O", 0.5092, 0.8681, 0.9586], ["Ta", 0.974, 0.267, 0.3254], ["O", 0.0607, 0.1958, 0.6136], ["O", 0.1725, 0.5539, 0.7557], ["Ta", 0.9528, 0.77, 0.0951], ["O", 0.7967, 0.468, 0.2166], ["O", 0.4936, 0.0574, 0.2488], ["O", 0.698, 0.2497, 0.4848], ["O", 0.8514, 0.7784, 0.2097], ["O", 0.4276, 0.0862, 0.0408], ["O", 0.3101, 0.3982, 0.4125], ["O", 0.6045, 0.1207, 0.6526], ["Si", 0.8315, 0.4921, 0.3478], ["O", 0.3375, 0.7417, 0.8308], ["O", 0.2671, 0.1786, 0.9258], ["Ta", 0.4441, 0.0993, 0.4031], ["O", 0.3515, 0.9639, 0.3929], ["O", 0.3305, 0.1902, 0.3252], ["O", 0.5819, 0.398, 0.2811], ["O", 0.6216, 0.6095, 0.2246], ["O", 0.2978, 0.9702, 0.8661], ["O", 0.9048, 0.0812, 0.7672], ["Ta", 0.7916, 0.62, 0.8942], ["O", 0.8331, 0.6968, 0.5703]]}, "run_times": ["r²SCAN and HSE06 on the channel in our DFT code, 2 runs (3 to 12 atoms): 8 to 30 s each on 16 vCPUs (AMD EPYC, Intel Xeon).", "melt, quench and vibrations of the glass with PET-MAD, 6 runs (104 atoms): 1,718 to 2,191 s each on 4 vCPUs (AMD EPYC).", "r²SCAN relaxation of the glass in our DFT code, 6 runs (104 atoms): 182 to 539 s each on 16 vCPUs (AMD EPYC, Intel Xeon).", "levels of the glass in our DFT code, once with HSE06 and twice with dielectric-dependent PBE0, 6 runs (104 atoms): 229 to 577 s each on 16 vCPUs (AMD EPYC, Intel Xeon).", "melt and quench of the film with PET-MAD, 16 runs (129 atoms): 818 to 2,150 s each on 4 vCPUs (AMD EPYC, Intel Xeon).", "relaxation of the sheet on the film with PET-MAD and D3, 16 runs (165 atoms): 249 to 779 s each on 4 vCPUs (AMD EPYC, Intel Xeon).", "r²SCAN+rVV10 relaxation of the stack in our DFT code, 16 runs (165 atoms): 58 to 163 s each on 16 vCPUs (AMD EPYC, Intel Xeon)."]}